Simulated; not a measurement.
{"formula": "CaV2O4", "space_group": "R3m", "property": "altermagnetism and spin splitting", "method": {"name": "r²SCAN+U (U = 1 eV on V)", "program": "dft", "known_error": "Its classing of a given order agreed with a second analysis for all 137 antiferromagnets in our tests, so it is as sure as the calculated order and structure."}, "notes": ["These values belong to the calculated collinear order, which may well not be the real one, and another order would have others.", "The remaining notes are on the crystal's structure and ground state.", "In our tests on oxides, the gap in r²SCAN with a U missed measured ones by 0.5 eV on average, and was about as often too wide as too narrow.", "r²SCAN+U can choose the wrong magnetic order, or give one to a crystal that really has none."], "caution": "The crystal's structure or ground state is in some doubt; see the notes after the results.", "structure": {"cell": {"a": 6.105, "c": 15.719}, "sites": [["Ca", "3a", 0, 0, 0], ["Ca", "3a", 0, 0, 0.3758], ["V", "3a", 0, 0, 0.6201], ["V", "9b", 0.1695, 0.8305, 0.8327], ["O", "3a", 0, 0, 0.2357], ["O", "3a", 0, 0, 0.7458], ["O", "9b", 0.1481, 0.8519, 0.1016], ["O", "9b", 0.1701, 0.8299, 0.5715]], "relaxed_in": "r²SCAN+U (U = 1 eV on V)", "starting_structure": "a calculated one from the Materials Project"}, "values": {"is_altermagnet": false, "largest_spin_moment_within_a_sphere_μB": 1.53}, "measured": ["Measured on CaV2O4 (antiferromagnetic low-temperature phase, P21/c): ordered moment 1.06 μB (for V, neutron powder diffraction).", "Measured on CaV2O4 (monoclinic distorted CaFe2O4-type, P21/c): ordered moment 1.01 μB (single crystal, for V, 6 K, single-crystal neutron diffraction)."], "ground_state": {"method": "r²SCAN+U", "program": "dft", "energy_above_hull_meV_per_atom": 136, "magnetic_order": "antiferromagnetic"}, "notes_on_the_results": {"notes": ["In the calculated order, spins are parallel out to 3.00 Å, and opposed in 2/3 of the V2–V2 pairs at 3.10 Å and in 1/3 of the V1–V2 pairs at 3.59 Å. An element's sites are numbered as they come in the structure. The real crystal's pattern can be another.", "It isn't an altermagnet, since a translation takes one spin's atoms to the other's, which makes the two spins' bands the same at every k-point. None of the orders that were searched is one.", "The remaining notes are on the crystal's structure and ground state.", "The crystal lies 136 meV per atom above another structure of this formula, one from the Materials Project in space group P2_1/c.", "In its magnetic order, a distortion strains the crystal by up to 0.5% and shifts atoms by up to 0.03 Å, which is averaged out in the structure that is given."]}}